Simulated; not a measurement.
{"formula": "MgPt2Ga", "space_group": "I4/mmm", "property": "optical response and colour of a metal", "method": {"name": "r²SCAN", "program": "dft", "known_error": "In our tests on 21 metals, its reflectance near 633 nm missed the measured one by 4 percentage points in the median, but by 19 to 28 in copper, TiN and AuAl₂, and in an earlier test by 38 in VN."}, "notes": ["The spectrum is that of independent particles, without local fields or spin–orbit coupling. The free electrons' damping isn't calculated, but taken as 0.1 eV. The transitions between bands are smeared by 0.1 eV, and their lifetimes, which would smooth peaks and dips, are left out.", "A reflectance is a flat surface's at normal incidence, and the colour is that of its mirror reflection in daylight. They and ε are means over polarisations. The film is free-standing and has that mean ε, and the sunlight is AM1.5G. The sphere is far smaller than the wavelength, and a value for a range is a mean over photon energy. The dip is the lowest clear local minimum from 390 to 750 nm, and its place is only rough.", "The lowest plasmon is taken as the first energy at which ε₁ rises through zero with an ε₂ under 2, or under 5 if that zero is sharp. The strongest peak of energy loss can lie far higher. Over 8 eV ε₁ often grazes zero, so the plasmon can be many eV wide, and another zero could have counted. Its energy hasn't been tested against measurement."], "values": {"unscreened_plasma_energy_of_free_electrons_eV": 7.01, "least_unscreened_plasma_energy_over_polarisations_eV": 5.42, "polarisation_of_plasmon_and_onset": "along c", "lowest_plasmon_eV": 17.51, "interband_onset_eV": null, "reflectance_percent": {"450 nm": 48, "550 nm": 49, "633 nm": 61, "650 nm": 62}, "permittivity_at_633_nm": {"ε1": -5.0, "ε2": 11}, "dip_in_reflectance": {"wavelength_nm": 510, "reflectance_percent": 44}, "interband_ε2": {"0.5 eV": 12, "0.75 eV": 26, "1 eV": 24, "1.25 eV": 18, "1.5 eV": 14, "2 eV": 10, "3 eV": 13, "5 eV": 7.8}, "plasmonic_quality_−ε1/ε2_at_633_nm": 0.45, "colour_CIELAB": {"L*": 77, "a*": 9, "b*": 4, "C*": 10}, "sunlight_absorbed_by_an_opaque_piece_percent": 36, "daylight_through_a_10_nm_film_percent": 37, "width_of_hyperbolic_range_eV": 0.0, "absorption_of_a_small_sphere_in_water_um2_per_um3": {"400 to 700 nm": 18, "700 to 1350 nm": 5.0}, "mean_interband_ε2_from_800_to_2500_nm": 20}, "structure": {"cell": {"a": 4.057, "c": 7.258}, "sites": [["Mg", "2a", 0, 0, 0], ["Pt", "4d", 0, 0.5, 0.25], ["Ga", "2b", 0, 0, 0.5]], "relaxed_in": "r²SCAN", "starting_structure": "a calculated one from the Alexandria database"}, "ground_state": {"method": "r²SCAN", "program": "dft", "energy_above_hull_meV_per_atom": 20, "magnetic_order": "none"}, "notes_on_the_results": {"notes": ["The free electrons' plasma energy is 7.01 eV (5.4 across c and 9.4 along c). The plasmon is given for light polarised along c, where the crystal conducts best. That polarisation's ε₁ first rises through zero at 4.74 eV, but with an ε₂ of 5.3 that is too damped to count as a plasmon. The lowest zero that is sharp, or has little loss, is the plasmon at 17.51 eV.", "Up to 8 eV, the mean ε₂ of the transitions between bands has local peaks of 27 at 0.9 eV, 14 at 2.8 eV and 8.2 at 5.1 eV. For light polarised along c, the ε₂ of the transitions between bands is already over 1 at 0.3 eV, the lowest energy that is looked at, so no onset is given. A clear window, in which it stays under 1 just above the plasmon, is looked for only where the plasmon lies under 5 eV.", "At 633 nm, by axis, ε is −0.22 + 14i across c and −15 + 5.1i along c. Depending on the polarisation, it reflects 48% across c and 85% along c, a contrast of 37 points.", "Between 0.5 and 5 eV, a small sphere of it in water absorbs with its most prominent peak at 2.28 eV, where its cross-section for each volume is 23 μm² per μm³ and ε is −4.6 + 6.1i for the polarisation that absorbs most. By 5 eV that cross-section has risen further, to 51. The sphere's plasmon needs ε₁ near −3.5 and a small ε₂.", "From 1.99 eV to 3.18 eV, ε₁ is negative for one polarisation and positive for another, and that is the widest of several such stretches. But to count as hyperbolic it has to be larger in size than ε₂ in both, and no such range is 0.05 eV wide. Within that stretch it comes nearest at 2.43 eV, where ε is 3.0 + 13i across c and −2.0 + 9.1i along c.", "The remaining notes are on the crystal's structure and ground state.", "The crystal's relaxation began in space group Fmmm with 4 atoms in the primitive cell, and ended within 0.03 Å of the higher symmetry of space group I4/mmm.", "Another structure of this formula, one from OQMD in space group P4/mmm, lies 14 meV per atom below the crystal."]}, "run_times": {"this_property": ["r²SCAN single point with independent-particle optics (4 atoms, 972 k-points, 486-point k-mesh for the optics, 60 bands, k·p interpolation between the k-points): 22 s on 4 vCPUs (AMD EPYC)."]}}